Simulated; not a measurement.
{"formula": "HfZr2NiPd3As4", "space_group": "Pm", "property": "Bader charges", "method": {"name": "r²SCAN, with Bader's analysis of the density", "program": "our DFT code", "known_error": "In our tests on over 100 crystals, our DFT code's and VASP's mean charges of an element differed by 0.01 e in the median, and by about 0.3 e at most, in perchlorates, where our DFT code's match a calculation with all the electrons."}, "notes": ["Sites are numbered by element in the order of the structure's list, and are given only where an element's atoms differ by 0.05 e or more.", "A Bader charge is not an oxidation state: in a salt it's usually smaller, and in an alloy it also counts how the atoms share the space.", "Our own script averages the atoms' charges, and gives any maximum of the density on a bond between two like atoms of a non-metal or metalloid to those atoms.", "Electrons between the atoms, as in an electride, count as an atom's unless the density has a maximum there.", "The values leave out spin–orbit coupling."], "structure": {"cell": {"a": 6.589, "b": 3.893, "c": 7.588, "beta": 90.34}, "sites": [["Hf", "1a", 0, 0, 0], ["Zr", "1a", 0.4948, 0, 0.8701], ["Zr", "1b", 0.9251, 0.5, 0.3791], ["Ni", "1b", 0.8318, 0.5, 0.7486], ["Pd", "1a", 0.0872, 0, 0.6306], ["Pd", "1a", 0.6108, 0, 0.2558], ["Pd", "1b", 0.3108, 0.5, 0.132], ["As", "1a", 0.2128, 0, 0.3185], ["As", "1a", 0.6992, 0, 0.5769], ["As", "1b", 0.2132, 0.5, 0.8067], ["As", "1b", 0.7172, 0.5, 0.0504]], "relaxed_in": "r²SCAN", "starting_structure": "a calculated one from the Open Quantum Materials Database"}, "values": {"mean_charges_e": {"Hf": 1.69, "Zr": 1.69, "Ni": -0.17, "Pd": -0.47, "As": -0.87}, "charges_of_unlike_sites_e": {"Zr1": 1.64, "Zr2": 1.73, "Pd1": -0.48, "Pd2": -0.41, "Pd3": -0.52, "As1": -0.75, "As2": -0.7, "As3": -0.88, "As4": -1.15}, "mean_basin_volumes_Å3": {"Hf": 13.7, "Zr": 14.0, "Ni": 13.2, "Pd": 18.4, "As": 21.1}}, "ground_state": {"method": "r²SCAN", "program": "our DFT code", "energy_above_hull_meV_per_atom": 19, "magnetic_order": "none"}, "run_times": {"this_property": ["Our DFT code, r²SCAN single point with Bader charges (11 atoms, 450 k-points): 38 s on 16 vCPUs (Intel Xeon)."]}}